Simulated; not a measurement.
{"formula": "Sc6Pt2S", "space_group": "P2_1/c", "property": "electric field gradients and quadrupole couplings", "method": {"name": "r²SCAN", "program": "dft", "known_error": "In our tests on 74 crystals, none a known magnet or with a U, 83 quadrupole couplings lay typically 10% from the measured ones, but small ones can be far off, and in four salts with nearly degenerate d orbitals Fe's Mössbauer splittings were mostly 1.6 to 3 times too large."}, "notes": ["The gradients are for atoms at rest. Vzz is the tensor's principal value of largest size. A coupling is the size of eQVzz/h, for the isotope's tabulated quadrupole moment Q (Stone, IAEA, INDC(NDS)-0833, 2021). A site's number counts its element's sites in the structure's order.", "Spin–orbit coupling is left out, which can move the gradients at and beside Pt. In our tests it moved some heavy elements' by next to nothing, and Bi's in Bi₂Se₃ by over half.", "The gradients are those of the magnetic state, whose order, uneven filling of the orbitals or slight distortion can give a site a gradient or an asymmetry that the structure's symmetry forbids. Where it makes a site's atoms differ, the largest is given. An NQR line leaves out the hyperfine field of that order, which would split it."], "caution": "Some of these results are doubtful; see the notes after them.", "values": {"sites": {"Sc1": {"Vzz_1e21_V_per_m2": 2.86, "asymmetry": 0.78, "Vzz_axis": "at 85° to its shortest bond (to S)", "isotope": "45Sc", "quadrupole_coupling_size_MHz": 15.2, "highest_NQR_line_MHz": 3.05}, "Sc2": {"Vzz_1e21_V_per_m2": 2.33, "asymmetry": 0.38, "Vzz_axis": "at 65° to its shortest bond (to S)", "isotope": "45Sc", "quadrupole_coupling_size_MHz": 12.4, "highest_NQR_line_MHz": 2.61}, "Sc3": {"Vzz_1e21_V_per_m2": -1.16, "asymmetry": 0.67, "Vzz_axis": "at 90° to its shortest bond (to S)", "isotope": "45Sc", "quadrupole_coupling_size_MHz": 6.17, "highest_NQR_line_MHz": 1.26}, "Pt": {"Vzz_1e21_V_per_m2": null}, "S": {"Vzz_1e21_V_per_m2": -1.2, "asymmetry": 0.94, "isotope": "33S", "quadrupole_coupling_size_MHz": 2.01, "highest_NQR_line_MHz": 1.14}}}, "structure": {"cell": {"a": 6.114, "b": 6.681, "c": 10.97, "beta": 121.8}, "sites": [["Sc", "4e", 0.1194, 0.0372, 0.2563], ["Sc", "4e", 0.2539, 0.6717, 0.0661], ["Sc", "4e", 0.3991, 0.1891, 0.0651], ["Pt", "4e", 0.3077, 0.1041, 0.7606], ["S", "2a", 0, 0, 0]], "relaxed_in": "r²SCAN", "starting_structure": "a calculated one from the Alexandria database"}, "ground_state": {"method": "r²SCAN", "program": "dft", "energy_above_hull_meV_per_atom": 82, "magnetic_order": "ferromagnetic", "kind_of_order_is_decided_in_this_method": false}, "notes_on_the_results": {"notes": ["In 10²¹ V/m², Vzz comes out as −27.1 (asymmetry 0.95) at Pt. That isn't given as a value, since it's what is left of large parts that cancel, on which our codes have disagreed.", "At S, a coarser mesh of k-points may change the gradient by up to a quarter, or by 0.04 × 10²¹ V/m² where it is small.", "Where the asymmetry is near 1, Vzz's sign and axis say little.", "The remaining notes are on the crystal's structure and ground state.", "The magnetic order is undecided, since a rougher run with opposed spins, which are slight within the atomic spheres, ended near or below parallel spins and wasn't followed up. DFT often gives a metal weak moments that the real one lacks, so this one's may not be real."]}, "run_times": {"this_property": ["r²SCAN single point with electric field gradients, 2 runs (18 atoms, spin-polarised): 2.4 min (252 k-points) and 5.1 min (490 k-points) on 16 vCPUs (Intel Xeon)."]}}